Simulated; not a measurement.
{"formula": "BeO", "space_group": "P4_2/mnm", "property": "dielectric response", "method": {"name": "r²SCAN perturbation theory, at 0 K", "program": "dft", "known_error": "In our tests against measurements, in r²SCAN, electronic permittivities of main-group and closed-shell compounds were typically 4% too high (65 crystals), and static ones under 20 were 4% off (85, mostly measured at room temperature)."}, "notes": ["The indices and the reflectance, at normal incidence, hold well below the gap and above the vibrations, and the polarisability is by Clausius and Mossotti's relation. A single permittivity is a mean over directions, and the single index and the reflectance follow from the mean electronic permittivity. The principal indices are listed lowest first, and the birefringence is their spread.", "Tensors have x along a and y in the plane of a and b, and a Born tensor is that of the atom at its site's listed position, with a row for each direction of the field.", "The listed frequencies are harmonic, at Γ and transverse, with each degenerate set given once. Stability away from Γ wasn't calculated.", "The remaining notes are on the crystal's structure and ground state.", "A real form can lie above another if it is made at high pressure or temperature. DFT can also misrank two forms, as r²SCAN puts rutile above anatase, and hcp Co above bcc.", "The gap in r²SCAN is typically 20 to 30% too narrow, by our tests."], "caution": "The crystal's structure or ground state is in some doubt; see the notes after the results.", "structure": {"cell": {"a": 4.604, "c": 2.683}, "sites": [["Be", "4f", 0.1733, 0.1733, 0], ["O", "4g", 0.1888, 0.8112, 0]], "relaxed_in": "r²SCAN", "starting_structure": "a calculated one from the Materials Project"}, "values": {"static_permittivity": 6.78, "electronic_permittivity": 2.88, "ionic_permittivity": 3.9, "refractive_index": 1.7, "principal_refractive_indices": [1.687, 1.701, 1.701], "birefringence": 0.014, "reflectance_below_the_gap": 0.067, "electronic_polarisability_Å3_per_formula_unit": 1.31, "static_permittivity_tensor": [[7.31, 0, 0], [0, 7.31, 0], [0, 0, 5.71]], "electronic_permittivity_tensor": [[2.89, 0, 0], [0, 2.89, 0], [0, 0, 2.85]], "born_charges_e": [{"site": "Be", "mean": 1.82, "tensor": [[1.83, 0.12, 0], [0.12, 1.83, 0], [0, 0, 1.81]]}, {"site": "O", "mean": -1.82, "tensor": [[-1.83, 0.21, 0], [0.21, -1.83, 0], [0, 0, -1.81]]}], "infrared_active_frequencies_cm-1": [593, 701, 801, 827], "permittivity_that_each_adds": [0.77, 2.13, 0.04, 0.96], "other_optical_frequencies_cm-1": [189, 310, 498, 520, 540, 560, 688, 729, 756, 771, 799, 996], "highest_polar_longitudinal_frequency_cm-1": 1171}, "measured": ["Measured on BeO (P63mc): electronic permittivity 3 (optical dielectric constant).", "Measured on BeO (P63mc): electronic permittivity 2.95 (square of refractive index).", "Measured on BeO (bromellite, P63mc): highest zone-centre phonon 1097 cm⁻¹ (Raman).", "Measured on BeO (P63mc): refractive index 1.724 (at 589 nm).", "Measured on BeO (P63mc): refractive index 1.73.", "Measured on BeO (P63mc): refractive index 1.71 (average index).", "Measured on BeO (bromellite, P63mc): size of the birefringence 0.015 (at 589 nm).", "Measured on BeO (P63mc): size of the birefringence 0.014 (single crystal).", "Measured on BeO (P63mc): static permittivity 7.35 (293 K, dielectric measurement at 2 MHz).", "Measured on BeO (P63mc): static permittivity 6.8 (99.5% BeO ceramic).", "Measured on BeO (P63mc): static permittivity 6.7 (at 1 GHz).", "Measured on BeO (P63mc): zone-centre LO phonon 32.7 THz.", "Measured on BeO (P63mc): zone-centre LO phonon 1070 cm⁻¹ (infrared Lorentz oscillator parameter)."], "ground_state": {"method": "r²SCAN", "program": "dft", "energy_above_hull_meV_per_atom": 15, "magnetic_order": "none"}, "notes_on_the_results": {"notes": ["Of the 3.90 that the ions add to the mean permittivity, 2.13 comes from the vibration at 701 cm⁻¹ (kinetic energy 54% O and 46% Be), 0.96 from that at 827 cm⁻¹ (64% Be and 36% O) and 0.77 from that at 593 cm⁻¹ (80% O and 20% Be). The polar vibrations' mean frequency, weighted by what each adds and taken over inverse squares, is 699 cm⁻¹.", "The lowest optical vibration's kinetic energy is 77% O and 23% Be, and the highest one's 79% Be and 21% O.", "The structure's symmetry forbids piezoelectricity.", "The remaining notes are on the crystal's structure and ground state.", "The crystal lies 15 meV per atom above another structure of this formula, a measured one (COD 9008861) in space group P6_3mc."]}, "run_times": {"this_property": ["r²SCAN DFPT Γ-point phonons, permittivity and Born charges with their ground state (8 atoms, 160 k-points): 21 s on 4 vCPUs (AMD EPYC)."]}}